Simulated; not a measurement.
{"formula": "Pu2Te4O11Cl2", "space_group": "P-1", "property": "effective masses", "method": {"name": "r²SCAN without spin–orbit coupling or phonons, as the bare bands' conductivity masses, averaged over each edge's carriers at 300 K", "program": "The DFT code and BoltzTraP2 26.3.1"}, "notes": ["A carrier's mass is the harmonic mean over directions.", "The distance to the next band is the least at one k-point, among the states within 0.1 eV of the edge.", "A density-of-states mass is that of one band with both spins which would hold as many carriers.", "The moments are held in their order, which a real crystal may have lost at 300 K. Another order, even of nearly the same energy, can halve or double a heavy mass.", "Values are capped at 50 mₑ. A heavier mass is only rough, and the interpolation's noise can make it far too light.", "In reality an actinide's 5f bands are much changed by spin–orbit coupling and by correlation, which are left out, so the figures for any edge that is made of them are only a rough guide.", "Coordinates of k are in the reciprocal axes of the conventional cell.", "The remaining notes are on the crystal's structure and ground state.", "A partly filled 5f shell has several states in r²SCAN, and a calculation can end in one that is up to 0.1 eV per atom above the lowest, with another gap and another ranking of the magnetic orders.", "r²SCAN puts the filled 5f levels of plutonium too high and the empty ones too low, so the real gap may be much wider than r²SCAN's, as it was by 1.5 to 2 eV in our tests of three dioxides.", "r²SCAN can choose the wrong magnetic order, or give one to a crystal that really has none."], "caution": "Some of these results are doubtful; see the notes after them.", "values": {"electron_mass_mₑ": 40, "electron_masses_by_direction_mₑ": {"along [111]": 22, "at 12° from [11−1]": 45, "at 9° from [1−10]": "over 50"}, "electron_density_of_states_mass_mₑ": 11, "effective_density_of_conduction_states_at_300_K_per_cm3": 9.5e+20, "conduction_bottom_at": "Γ", "distance_to_the_next_conduction_band_of_its_spin_eV": 0.0, "distance_to_the_conduction_bottom_of_the_other_spin_eV": 0.97, "hole_mass_mₑ": 6.6, "hole_masses_by_direction_mₑ": {"at 17° from the normal to the bc plane": 3.5, "at 12° from [1−1−1]": 7.9, "at 9° from [01−1]": 25}, "hole_density_of_states_mass_mₑ": 3.4, "effective_density_of_valence_states_at_300_K_per_cm3": 1.6e+20, "valence_top_at": "Γ", "distance_to_the_next_valence_band_of_its_spin_eV": 0.03, "distance_to_the_valence_top_of_the_other_spin_eV": 0.57}, "structure": {"cell": {"a": 8.091, "b": 9.66, "c": 10.562, "alpha": 110.47, "beta": 108.2, "gamma": 97.16}, "sites": [["Pu", "2i", 0.122, 0.3764, 0.3804], ["Pu", "2i", 0.3781, 0.1149, 0.1191], ["Te", "2i", -0.003, 0.2689, 0.9954], ["Te", "2i", 0.2027, 0.0359, 0.74], ["Te", "2i", 0.2553, 0.5048, 0.7889], ["Te", "2i", 0.4729, 0.749, 0.4436], ["Cl", "2i", 0.0955, 0.8632, 0.3712], ["Cl", "2i", 0.3543, 0.5933, 0.105], ["O", "2i", 0.057, 0.8432, 0.6762], ["O", "2i", 0.0767, 0.6098, 0.8365], ["O", "2i", 0.1085, 0.497, 0.6044], ["O", "2i", 0.1657, 0.2555, 0.1638], ["O", "2i", 0.1822, 0.9041, 0.0622], ["O", "2i", 0.1574, 0.1337, 0.9128], ["O", "2i", 0.3132, 0.5727, 0.4122], ["O", "2i", 0.3305, 0.3343, 0.5604], ["O", "2i", 0.4023, 0.01, 0.8813], ["O", "2i", 0.4325, 0.6748, 0.836], ["O", "2i", 0.4559, 0.1644, 0.3514]], "relaxed_in": "r²SCAN", "starting_structure": "a measured one from the Crystallography Open Database"}, "ground_state": {"method": "r²SCAN", "program": "dft", "energy_above_hull_meV_per_atom": 0, "magnetic_order": "ferromagnetic", "kind_of_order_is_decided_in_this_method": false}, "notes_on_the_results": {"notes": ["Electrons, whose edge lies at Γ: 22.5 mₑ along [111], 45.2 at 12° from [11−1] and 120 at 9° from [1−10], with a harmonic mean of 39.9. Their density-of-states mass, that of one band with both spins which would hold as many carriers as all their valleys do, is 11.2 mₑ. At the edge's own wavevector, the next band of its spin lies 0.04 eV higher. Among the states within 0.1 eV of the edge, that vertical distance falls to zero. The other spin's edge lies about 0.97 eV higher.", "HSE06 puts the conduction bottom at zone-boundary point k = (0.5, −0.5, 0), so the electrons' masses may differ from these.", "HSE06 puts the valence top at zone-boundary point k = (0.5, 0, −0.5), so the holes' masses may differ from these.", "The gap of these bands, 1.34 eV, is well under HSE06's, 2.87, so their edges may be other states than the real ones, or have other shapes.", "The remaining notes are on the crystal's structure and ground state.", "The ground state's moments on plutonium are the spins alone, without the orbital moments that spin–orbit coupling brings. The real moments on plutonium, and their order, may be quite different, or they may vanish.", "The magnetic order is undecided, since the lowest states are too close to rank with confidence.", "The gap depends on the order: in r²SCAN and on the same k-points, another state, with opposed spins and no net moment, has a gap that is 0.12 eV wider."], "on_the_method": {"known_error": "We have no test on magnets or on bands as narrow as its electrons' and holes', whose masses depend strongly on the functional, and whose real carriers often hop as small polarons."}}, "run_times": {"this_property": ["r²SCAN single point with band energies, 8 runs (38 atoms, 96 k-points, spin-polarised): from 9.4 min (bands at 40 k-points) to 14 min (bands at 160 k-points) on 16 vCPUs (AMD EPYC), summing to 96 min.", "BoltzTraP2, band interpolation and Boltzmann transport (38 atoms, 19 bands, 339 irreducible k-points): 8 s on 4 vCPUs (AMD EPYC).", "Together these used 25 vCPU-hours."]}}